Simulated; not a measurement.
{"formula": "RbNaZnS2", "space_group": "C2/c", "property": "effective masses", "method": {"name": "r²SCAN+rVV10 without spin–orbit coupling or phonons, as the bare bands' conductivity masses, averaged over each edge's carriers at 300 K", "program": "The DFT code and BoltzTraP2 26.3.1", "known_error": "In our tests against HSE06 with spin–orbit coupling, r²SCAN's mean masses were 8% off for the electrons of 12 semiconductors and 13% off for the holes of nine, which were mostly too light."}, "notes": ["A carrier's mass is the harmonic mean over directions.", "The distance to the next band is the least at one k-point, among the states within 0.1 eV of the edge.", "The remaining notes are on the crystal's structure and ground state.", "The gap in r²SCAN+rVV10 is typically 20 to 30% too narrow, by our tests."], "values": {"electron_mass_mₑ": 0.29, "electron_masses_by_direction_mₑ": {"at 10° from [10−1]": 0.27, "across that direction": 0.3}, "electron_density_of_states_mass_mₑ": 0.28, "effective_density_of_conduction_states_at_300_K_per_cm3": 3.8e+18, "conduction_bottom_at": "Γ", "distance_to_the_next_conduction_band_eV": 1.01, "hole_mass_mₑ": 1.9, "hole_masses_by_direction_mₑ": {"along a": 1.5, "along b": 1.6, "normal to the ab plane": 2.9}, "hole_density_of_states_mass_mₑ": 2.2, "effective_density_of_valence_states_at_300_K_per_cm3": 8.4e+19, "valence_top_at": "Γ", "distance_to_the_next_valence_band_eV": 0.0}, "structure": {"cell": {"a": 8.029, "b": 11.631, "c": 6.39, "beta": 123.35}, "sites": [["Rb", "4e", 0, 0.1218, 0.25], ["Na", "4e", 0, 0.7609, 0.25], ["Zn", "4e", 0, 0.4963, 0.25], ["S", "8f", 0.1837, 0.3929, 0.1288]], "relaxed_in": "r²SCAN+rVV10", "starting_structure": "a calculated one, made by putting other elements into a structure from the Materials Project or the Crystallography Open Database and relaxing it with the learned potential PET-OMat"}, "ground_state": {"method": "r²SCAN+rVV10", "program": "dft", "energy_above_hull_meV_per_atom": 17, "magnetic_order": "none"}, "run_times": {"this_property": ["r²SCAN+rVV10 single point with band energies, 5 runs (10 atoms, 36 k-points): from 5 s (bands at 201 k-points) to 11 s (bands at 320 k-points) on 16 vCPUs (AMD EPYC), summing to 38 s.", "BoltzTraP2, band interpolation and Boltzmann transport (10 atoms, 5 bands, 532 irreducible k-points): 6 s on 4 vCPUs (Intel Xeon).", "Together these used 11 vCPU-minutes."]}}